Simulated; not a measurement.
{"formula": "SrMg3SiN4", "space_group": "I4_1/a", "property": "spin–orbit splittings at the band edges", "method": {"name": "r²SCAN with spin–orbit coupling", "program": "dft", "known_error": "In our tests on 11 semiconductors with no atom heavier than tellurium, r²SCAN's split-off energies were typically 5% under the measured ones (in Carrier and Wei, arXiv:cond-mat/0403409), while its gaps are usually too narrow, and its spin splittings have had only one test against measurement (Sakano et al., arXiv:1205.3005)."}, "notes": ["The bands, and so the gap, were made self-consistent with spin–orbit coupling, with no atom moved.", "The crystal has an inversion, which with time reversal keeps every level twofold, so no band's spins are split.", "Coordinates of k are in the reciprocal axes of the conventional cell.", "The remaining notes are on the crystal's structure and ground state.", "The gap in r²SCAN is typically 20 to 30% too narrow, by our tests."], "structure": {"origin_choice": 2, "cell": {"a": 11.519, "c": 13.543}, "sites": [["Sr", "16f", 0.2393, 0.0113, 0.3248], ["Mg", "16f", 0.0032, 0.3898, 0.8204], ["Mg", "16f", 0.0213, 0.4104, 0.5604], ["Mg", "16f", 0.0264, 0.4044, 0.0621], ["Si", "16f", 0.0358, 0.427, 0.3064], ["N", "16f", 0.0436, 0.096, 0.4171], ["N", "16f", 0.0531, 0.0767, 0.2001], ["N", "16f", 0.0804, 0.0749, 0.6856], ["N", "16f", 0.0934, 0.086, 0.9485]], "relaxed_in": "r²SCAN", "starting_structure": "a measured one from the Crystallography Open Database"}, "values": {"r²SCAN_gap_without_the_coupling_eV": 3.16, "r²SCAN_gap_with_the_coupling_eV": 3.16, "valence_top_at": "near k = (0, 0, 0.92)", "conduction_bottom_at": "Γ", "valence_spin_splitting_meV": 0, "valence_spin_splitting_coefficient_α_eV_Å": 0, "conduction_spin_splitting_meV": 0, "conduction_spin_splitting_coefficient_α_eV_Å": 0}, "measured": ["Measured: band gap 3.9 eV.", "Measured: optical gap 3.9 eV (tetragonal, UCr4C4-type)."], "ground_state": {"method": "r²SCAN", "program": "dft", "energy_above_hull_meV_per_atom": 0, "magnetic_order": "none"}, "notes_on_the_results": {"notes": ["Without the coupling, neither edge is a threefold level that lies clear of the other bands, so no split-off energy is given."]}, "run_times": {"this_property": ["r²SCAN+SOC single point with band energies (72 atoms, 16 k-points, with a search for the band edges over many further k-points): 93 s on 16 vCPUs (AMD EPYC)."]}}